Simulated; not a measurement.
{"series": "Wet etching by H₂O₂, keeping its O–O bond, with 3 further water molecules: SiF₃ bound to SiH₃ through a bridge", "what_changes": "the bridge", "about": "These values are gathered from the members' own records, and the series may have further members that aren't given here. A pair of members is compared in the methods that have both. The methods disagree on it if two put it in opposite orders, each by more than any stated margin, and it's otherwise too close to tell if one is within that margin. Signs are counted likewise. A percentage is null where the mean size is within the margin. Agreement between methods doesn't show that they're right.", "quantities": [{"quantity": "the free-energy barrier at 25 °C, in kJ/mol, as the largest rise from the separate reactants, their complex or an intermediate", "methods_and_checks": ["Each cluster is a free molecule, whose name gives the bond that breaks after a dash, or as atoms 1 and 2 of its SMILES, and one step's rate isn't a film's etch rate. The functionals' values are def2-TZVPD single points by PySCF 2.15.1, in SMD water unless another continuum is named, on B3LYP-D4's structures, which a learned potential proposed, and with B3LYP-D4's vibrations. Any CCSD(T) is Psi4 1.11's DLPNO, with MP2's correction to the basis limit and ωB97M-V's solvation. The separate reactants are the cluster alone, and the etchant with its waters, each at 1 mol/L but for water, which is pure. Every method's barrier is along the path whose top is the lowest found by ωB97M-V, though it may start from a minimum beside that path, and every method's highest free energy is on that same path, which needn't be the lowest by the other methods. These calculations missed their check against measurements. ωB97M-V's barriers are 13 kJ/mol (17%) off on average for molecules in water, and order 49 of 53 clearly different pairs rightly, but its differences are about as far off as the measured ones are large. Against films' etch rates it's 27 kJ/mol (30%) off for Si, Ge and their compounds, and 44 (54%) too low for metals' oxides. It orders only 24 of 35 clear pairs of films rightly, and wrongly makes nitride faster than silica in dilute HF, and Ge slower than Si in H₂O₂."], "members": [{"member": "SiF₃–OSiH₃", "note": "Associative.", "ωB97M-V": 58.2, "PBE0-D3(BJ)": 64.2, "r²SCAN-D4": 50.2, "LC-ωPBE-D3(BJ)": 60.9, "CCSD(T)": 74.8, "ωB97M-V in C-PCM": 65.7}, {"member": "SiF₃–N(SiH₃)₂", "note": "Associative.", "ωB97M-V": 49.9, "PBE0-D3(BJ)": 54.9, "LC-ωPBE-D3(BJ)": 49.5, "ωB97M-V in C-PCM": 68.0}]}, {"quantity": "the path's highest free energy above the separate reactants at 25 °C, in kJ/mol", "methods_and_checks": ["Each cluster is a free molecule, whose name gives the bond that breaks after a dash, or as atoms 1 and 2 of its SMILES, and one step's rate isn't a film's etch rate. The functionals' values are def2-TZVPD single points by PySCF 2.15.1, in SMD water unless another continuum is named, on B3LYP-D4's structures, which a learned potential proposed, and with B3LYP-D4's vibrations. Any CCSD(T) is Psi4 1.11's DLPNO, with MP2's correction to the basis limit and ωB97M-V's solvation. The separate reactants are the cluster alone, and the etchant with its waters, each at 1 mol/L but for water, which is pure. Every method's barrier is along the path whose top is the lowest found by ωB97M-V, though it may start from a minimum beside that path, and every method's highest free energy is on that same path, which needn't be the lowest by the other methods. These calculations missed their check against measurements. ωB97M-V's barriers are 13 kJ/mol (17%) off on average for molecules in water, and order 49 of 53 clearly different pairs rightly, but its differences are about as far off as the measured ones are large. Against films' etch rates it's 27 kJ/mol (30%) off for Si, Ge and their compounds, and 44 (54%) too low for metals' oxides. It orders only 24 of 35 clear pairs of films rightly, and wrongly makes nitride faster than silica in dilute HF, and Ge slower than Si in H₂O₂."], "members": [{"member": "SiF₃–OSiH₃", "ωB97M-V": 58.2, "PBE0-D3(BJ)": 64.2, "r²SCAN-D4": 50.2, "LC-ωPBE-D3(BJ)": 60.9, "CCSD(T)": 74.8, "ωB97M-V in C-PCM": 65.7}, {"member": "SiF₃–N(SiH₃)₂", "ωB97M-V": 49.9, "PBE0-D3(BJ)": 54.9, "LC-ωPBE-D3(BJ)": 49.5, "ωB97M-V in C-PCM": 68.0}]}, {"quantity": "the free energy of the whole reaction with the neutral reagent, between separate molecules with no explicit water at 25 °C, in kJ/mol", "methods_and_checks": ["Each cluster is a free molecule, whose name gives the bond that breaks after a dash, or as atoms 1 and 2 of its SMILES, and one step's rate isn't a film's etch rate. The functionals' values are def2-TZVPD single points by PySCF 2.15.1, in SMD water unless another continuum is named, on B3LYP-D4's structures, which a learned potential proposed, and with B3LYP-D4's vibrations. Any CCSD(T) is Psi4 1.11's DLPNO, with MP2's correction to the basis limit and ωB97M-V's solvation. The separate reactants are the cluster alone, and the etchant with its waters, each at 1 mol/L but for water, which is pure.", "Against eight measured equilibria, ωB97M-V's net reactions are 28 kJ/mol (109%) too favourable for the four in which HF replaces a borate's OH, and 6 (47%) off on average for the rest."], "members": [{"member": "SiF₃–OSiH₃", "ωB97M-V": 42.6, "PBE0-D3(BJ)": 44.5, "r²SCAN-D4": 39.1, "LC-ωPBE-D3(BJ)": 48.2, "CCSD(T)": 43.8, "ωB97M-V in C-PCM": 42.5}, {"member": "SiF₃–N(SiH₃)₂", "ωB97M-V": 2.9, "PBE0-D3(BJ)": 6.2, "r²SCAN-D4": -3.1, "LC-ωPBE-D3(BJ)": 10.9, "CCSD(T)": 0.7, "ωB97M-V in C-PCM": -1.8}], "agreement": {"margin": 4.0, "all methods": {"on_each_member's_sign": {"agree": 1, "disagree": 0, "too_close_to_tell": 1}, "on_each_pair's_order": {"agree": 1, "disagree": 0}}, "PBE0-D3(BJ) against ωB97M-V": {"on_each_member's_sign": {"agree": 1, "disagree": 0, "too_close_to_tell": 1}, "on_each_pair's_order": {"agree": 1, "disagree": 0}, "mean_difference": 2.6, "mean_absolute_difference_as_percent_of_the_mean_size": 11.4, "mean_absolute_difference_in_changes_between_members_as_percent_of_their_mean_size": 3.5}, "r²SCAN-D4 against ωB97M-V": {"on_each_member's_sign": {"agree": 1, "disagree": 0, "too_close_to_tell": 1}, "on_each_pair's_order": {"agree": 1, "disagree": 0}, "mean_difference": -4.75, "mean_absolute_difference_as_percent_of_the_mean_size": 20.9, "mean_absolute_difference_in_changes_between_members_as_percent_of_their_mean_size": 6.3}, "LC-ωPBE-D3(BJ) against ωB97M-V": {"on_each_member's_sign": {"agree": 1, "disagree": 0, "too_close_to_tell": 1}, "on_each_pair's_order": {"agree": 1, "disagree": 0}, "mean_difference": 6.8, "mean_absolute_difference_as_percent_of_the_mean_size": 29.9, "mean_absolute_difference_in_changes_between_members_as_percent_of_their_mean_size": 6.0}, "CCSD(T) against ωB97M-V": {"on_each_member's_sign": {"agree": 1, "disagree": 0, "too_close_to_tell": 1}, "on_each_pair's_order": {"agree": 1, "disagree": 0}, "mean_difference": -0.5, "mean_absolute_difference_as_percent_of_the_mean_size": 7.5, "mean_absolute_difference_in_changes_between_members_as_percent_of_their_mean_size": 8.6}, "ωB97M-V in C-PCM against ωB97M-V": {"on_each_member's_sign": {"agree": 1, "disagree": 0, "too_close_to_tell": 1}, "on_each_pair's_order": {"agree": 1, "disagree": 0}, "mean_difference": -2.4, "mean_absolute_difference_as_percent_of_the_mean_size": 10.5, "mean_absolute_difference_in_changes_between_members_as_percent_of_their_mean_size": 11.6}}}]}